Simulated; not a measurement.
{"series": "Be on Ga in GaSb", "what_changes": "the dopant's concentration, and with it the shape of its ordered array", "about": "These values are gathered from the members' own records, and the series may have further members that aren't given here. A pair of members is compared in the methods that have both. The methods disagree on it if two put it in opposite orders, each by more than any stated margin, and it's otherwise too close to tell if one is within that margin. Signs are counted likewise. A percentage is null where the mean size is within the margin. Agreement between methods doesn't show that they're right.", "quantities": [{"quantity": "free electrons for each dopant, with holes negative", "methods_and_checks": ["Plane-wave PAW calculations in VASP 6.6.1 (our patched build) of ordered supercells with the undoped lattice, on r²SCAN's structures (with rVV10 in a layered host), with no spin–orbit coupling. Our own script unfolds their bands onto the host's."], "members": [{"member": "1.56% of the Ga sites (2.7×10²⁰ cm⁻³)", "r²SCAN": -1.0, "TASK": -1.0, "LAK": -1.0}, {"member": "3.12% of the Ga sites (5.5×10²⁰ cm⁻³)", "r²SCAN": -1.0, "TASK": -1.0, "LAK": -1.0}, {"member": "6.25% of the Ga sites (1.1×10²¹ cm⁻³)", "HSE06": -1.0, "r²SCAN": -1.0, "TASK": -1.0, "LAK": -1.0}], "agreement": {"margin": 0.15, "all methods": {"on_each_member's_sign": {"agree": 3, "disagree": 0}, "on_each_pair's_order": {"agree": 0, "disagree": 0, "too_close_to_tell": 3}}, "TASK against r²SCAN": {"on_each_member's_sign": {"agree": 3, "disagree": 0}, "on_each_pair's_order": {"agree": 0, "disagree": 0, "too_close_to_tell": 3}, "mean_difference": 0.0, "mean_absolute_difference_as_percent_of_the_mean_size": 0.0, "mean_absolute_difference_in_changes_between_members_as_percent_of_their_mean_size": null}, "LAK against r²SCAN": {"on_each_member's_sign": {"agree": 3, "disagree": 0}, "on_each_pair's_order": {"agree": 0, "disagree": 0, "too_close_to_tell": 3}, "mean_difference": 0.0, "mean_absolute_difference_as_percent_of_the_mean_size": 0.0, "mean_absolute_difference_in_changes_between_members_as_percent_of_their_mean_size": null}}}, {"quantity": "the change in the gap between the host's band edges, at the undoped lattice, in eV", "methods_and_checks": ["Plane-wave PAW calculations in VASP 6.6.1 (our patched build) of ordered supercells with the undoped lattice, on r²SCAN's structures (with rVV10 in a layered host), with no spin–orbit coupling. Our own script unfolds their bands onto the host's. None of these functionals has the carriers' dynamical screening, which narrows a real doped crystal's gap, and only the hybrid has part of their exchange. The gap's narrowing by carriers missed our check: for Si in β-Ga₂O₃ and Zn in GaAs, HSE06 gave only about 12% of that inferred from measurements, and the meta-GGAs about 5%. For 11 isovalent dopants in tetrahedral hosts and In₂O₃, HSE06's change of gap, with the lattice free, always had the measured sign, and a median error of 0.02 eV, or 18% (15 to 34% in the meta-GGAs). It missed our check on the differences between one host's dopants. The array's shape matters. For 147 dopants in two shapes of cell, scaled to one concentration, r²SCAN's change of gap differed by a median of 0.012 eV (28% of it), and for one in ten by over 0.04 eV, or more than its own size. The edges are the host's own, at Γ and at Γ, and each is the mean of any states that the dopant splits, at one k-point of the cell. Its own states, a split-off one or another valley may lie further into the gap."], "members": [{"member": "1.56% of the Ga sites (2.7×10²⁰ cm⁻³)", "r²SCAN": 0.013, "TASK": 0.003, "LAK": 0.007}, {"member": "3.12% of the Ga sites (5.5×10²⁰ cm⁻³)", "r²SCAN": 0.04, "TASK": 0.043, "LAK": 0.025}, {"member": "6.25% of the Ga sites (1.1×10²¹ cm⁻³)", "HSE06": 0.047, "r²SCAN": 0.085, "TASK": 0.091, "LAK": 0.061}], "agreement": {"margin": 0.01, "all methods": {"on_each_member's_sign": {"agree": 2, "disagree": 0, "too_close_to_tell": 1}, "on_each_pair's_order": {"agree": 3, "disagree": 0}}, "TASK against r²SCAN": {"on_each_member's_sign": {"agree": 2, "disagree": 0, "too_close_to_tell": 1}, "on_each_pair's_order": {"agree": 3, "disagree": 0}, "mean_difference": -0.000333, "mean_absolute_difference_as_percent_of_the_mean_size": 13.8, "mean_absolute_difference_in_changes_between_members_as_percent_of_their_mean_size": 22.2}, "LAK against r²SCAN": {"on_each_member's_sign": {"agree": 2, "disagree": 0, "too_close_to_tell": 1}, "on_each_pair's_order": {"agree": 3, "disagree": 0}, "mean_difference": -0.015, "mean_absolute_difference_as_percent_of_the_mean_size": 32.6, "mean_absolute_difference_in_changes_between_members_as_percent_of_their_mean_size": 25.0}}}, {"quantity": "the change in the gap once the lattice is free, in eV", "methods_and_checks": ["Plane-wave PAW calculations in VASP 6.6.1 (our patched build) of ordered supercells with the undoped lattice, on r²SCAN's structures (with rVV10 in a layered host), with no spin–orbit coupling. Our own script unfolds their bands onto the host's. None of these functionals has the carriers' dynamical screening, which narrows a real doped crystal's gap, and only the hybrid has part of their exchange. The gap's narrowing by carriers missed our check: for Si in β-Ga₂O₃ and Zn in GaAs, HSE06 gave only about 12% of that inferred from measurements, and the meta-GGAs about 5%. For 11 isovalent dopants in tetrahedral hosts and In₂O₃, HSE06's change of gap, with the lattice free, always had the measured sign, and a median error of 0.02 eV, or 18% (15 to 34% in the meta-GGAs). It missed our check on the differences between one host's dopants. The array's shape matters. For 147 dopants in two shapes of cell, scaled to one concentration, r²SCAN's change of gap differed by a median of 0.012 eV (28% of it), and for one in ten by over 0.04 eV, or more than its own size. The edges are the host's own, at Γ and at Γ, and each is the mean of any states that the dopant splits, at one k-point of the cell. Its own states, a split-off one or another valley may lie further into the gap. To that is added the undoped host's change of gap, in r²SCAN, under the strain that would free the doped cell."], "members": [{"member": "1.56% of the Ga sites (2.7×10²⁰ cm⁻³)", "r²SCAN": 0.046, "TASK": 0.036, "LAK": 0.04}, {"member": "3.12% of the Ga sites (5.5×10²⁰ cm⁻³)", "r²SCAN": 0.105, "TASK": 0.108, "LAK": 0.09}, {"member": "6.25% of the Ga sites (1.1×10²¹ cm⁻³)", "HSE06": 0.176, "r²SCAN": 0.214, "TASK": 0.219, "LAK": 0.189}], "agreement": {"margin": 0.01, "all methods": {"on_each_member's_sign": {"agree": 3, "disagree": 0}, "on_each_pair's_order": {"agree": 3, "disagree": 0}}, "TASK against r²SCAN": {"on_each_member's_sign": {"agree": 3, "disagree": 0}, "on_each_pair's_order": {"agree": 3, "disagree": 0}, "mean_difference": -0.000667, "mean_absolute_difference_as_percent_of_the_mean_size": 4.9, "mean_absolute_difference_in_changes_between_members_as_percent_of_their_mean_size": 8.9}, "LAK against r²SCAN": {"on_each_member's_sign": {"agree": 3, "disagree": 0}, "on_each_pair's_order": {"agree": 3, "disagree": 0}, "mean_difference": -0.0153, "mean_absolute_difference_as_percent_of_the_mean_size": 12.6, "mean_absolute_difference_in_changes_between_members_as_percent_of_their_mean_size": 11.3}}}, {"quantity": "the Fermi level's depth into the valence band, in eV", "methods_and_checks": ["Plane-wave PAW calculations in VASP 6.6.1 (our patched build) of ordered supercells with the undoped lattice, on r²SCAN's structures (with rVV10 in a layered host), with no spin–orbit coupling. Our own script unfolds their bands onto the host's. The rise of the absorption edge, or of the Fermi level over the valence edge, missed our check: for 10 donors in oxides and GaN, HSE06's was always above the measured one, by a median of 0.24 eV, or 82%, and the meta-GGAs' by 0.23 to 0.29 eV. It had the right order in 39 of the 41 pairs of one lab's samples that differ by over 0.05 eV. Between two shapes of cell, for 120 donors and acceptors in r²SCAN, the dopant's effect on the Fermi level differed by a median of 0.006 eV (2% of its depth), and for one in ten by over 0.04 eV (9%). Its effect on the mass differed by under 4% of the mass for nine in ten."], "members": [{"member": "1.56% of the Ga sites (2.7×10²⁰ cm⁻³)", "r²SCAN": 0.162, "TASK": 0.174, "LAK": 0.162}, {"member": "3.12% of the Ga sites (5.5×10²⁰ cm⁻³)", "r²SCAN": 0.25, "TASK": 0.268, "LAK": 0.252}, {"member": "6.25% of the Ga sites (1.1×10²¹ cm⁻³)", "HSE06": 0.384, "r²SCAN": 0.38, "TASK": 0.406, "LAK": 0.383}], "agreement": {"margin": 0.03, "all methods": {"on_each_member's_sign": {"agree": 3, "disagree": 0}, "on_each_pair's_order": {"agree": 3, "disagree": 0}}, "TASK against r²SCAN": {"on_each_member's_sign": {"agree": 3, "disagree": 0}, "on_each_pair's_order": {"agree": 3, "disagree": 0}, "mean_difference": 0.0187, "mean_absolute_difference_as_percent_of_the_mean_size": 7.1, "mean_absolute_difference_in_changes_between_members_as_percent_of_their_mean_size": 6.4}, "LAK against r²SCAN": {"on_each_member's_sign": {"agree": 3, "disagree": 0}, "on_each_pair's_order": {"agree": 3, "disagree": 0}, "mean_difference": 0.00167, "mean_absolute_difference_as_percent_of_the_mean_size": 0.6, "mean_absolute_difference_in_changes_between_members_as_percent_of_their_mean_size": 1.4}}}, {"quantity": "the holes' optical mass, in free electron masses", "methods_and_checks": ["Plane-wave PAW calculations in VASP 6.6.1 (our patched build) of ordered supercells with the undoped lattice, on r²SCAN's structures (with rVV10 in a layered host), with no spin–orbit coupling. Our own script unfolds their bands onto the host's. The masses missed our check against measured plasma energies: for 10 pairs of host and dopant, HSE06's median error was 32%, and the meta-GGAs' 19 to 34%. In HSE06, Mo in In₂O₃ got no mass, and counts as a miss. P in Ge was within 1%, Sn in In₂O₃ about 10% too light, C in GaAs 45% too heavy, and Nb in SrTiO₃ 65% too light. Two labs' masses for Al in ZnO themselves differ by a factor of 1.8. Between two shapes of cell, for 120 donors and acceptors in r²SCAN, the dopant's effect on the Fermi level differed by a median of 0.006 eV (2% of its depth), and for one in ten by over 0.04 eV (9%). Its effect on the mass differed by under 4% of the mass for nine in ten."], "members": [{"member": "1.56% of the Ga sites (2.7×10²⁰ cm⁻³)", "r²SCAN": 0.298, "TASK": 0.287, "LAK": 0.304}, {"member": "3.12% of the Ga sites (5.5×10²⁰ cm⁻³)", "r²SCAN": 0.317, "TASK": 0.304, "LAK": 0.322}, {"member": "6.25% of the Ga sites (1.1×10²¹ cm⁻³)", "HSE06": 0.347, "r²SCAN": 0.348, "TASK": 0.334, "LAK": 0.353}], "agreement": {"margin": 0.03, "all methods": {"on_each_member's_sign": {"agree": 3, "disagree": 0}, "on_each_pair's_order": {"agree": 1, "disagree": 0, "too_close_to_tell": 2}}, "TASK against r²SCAN": {"on_each_member's_sign": {"agree": 3, "disagree": 0}, "on_each_pair's_order": {"agree": 1, "disagree": 0, "too_close_to_tell": 2}, "mean_difference": -0.0127, "mean_absolute_difference_as_percent_of_the_mean_size": 3.9, "mean_absolute_difference_in_changes_between_members_as_percent_of_their_mean_size": 6.0}, "LAK against r²SCAN": {"on_each_member's_sign": {"agree": 3, "disagree": 0}, "on_each_pair's_order": {"agree": 2, "disagree": 0, "too_close_to_tell": 1}, "mean_difference": 0.00533, "mean_absolute_difference_as_percent_of_the_mean_size": 1.7, "mean_absolute_difference_in_changes_between_members_as_percent_of_their_mean_size": 2.0}}}, {"quantity": "the holes' optical mass over that of the undoped host's rigid bands with as many, less one, in %", "methods_and_checks": ["Plane-wave PAW calculations in VASP 6.6.1 (our patched build) of ordered supercells with the undoped lattice, on r²SCAN's structures (with rVV10 in a layered host), with no spin–orbit coupling. Our own script unfolds their bands onto the host's. Between two shapes of cell, for 120 donors and acceptors in r²SCAN, the dopant's effect on the Fermi level differed by a median of 0.006 eV (2% of its depth), and for one in ten by over 0.04 eV (9%). Its effect on the mass differed by under 4% of the mass for nine in ten."], "members": [{"member": "1.56% of the Ga sites (2.7×10²⁰ cm⁻³)", "r²SCAN": 1.0, "TASK": 1.0, "LAK": 1.0}, {"member": "3.12% of the Ga sites (5.5×10²⁰ cm⁻³)", "r²SCAN": 1.0, "TASK": 1.0, "LAK": 1.0}, {"member": "6.25% of the Ga sites (1.1×10²¹ cm⁻³)", "HSE06": 1.0, "r²SCAN": 1.0, "TASK": 1.0, "LAK": 1.0}], "agreement": {"margin": 8.0, "all methods": {"on_each_member's_sign": {"agree": 0, "disagree": 0, "too_close_to_tell": 3}, "on_each_pair's_order": {"agree": 0, "disagree": 0, "too_close_to_tell": 3}}, "TASK against r²SCAN": {"on_each_member's_sign": {"agree": 0, "disagree": 0, "too_close_to_tell": 3}, "on_each_pair's_order": {"agree": 0, "disagree": 0, "too_close_to_tell": 3}, "mean_difference": 0.0, "mean_absolute_difference_as_percent_of_the_mean_size": null, "mean_absolute_difference_in_changes_between_members_as_percent_of_their_mean_size": null}, "LAK against r²SCAN": {"on_each_member's_sign": {"agree": 0, "disagree": 0, "too_close_to_tell": 3}, "on_each_pair's_order": {"agree": 0, "disagree": 0, "too_close_to_tell": 3}, "mean_difference": 0.0, "mean_absolute_difference_as_percent_of_the_mean_size": null, "mean_absolute_difference_in_changes_between_members_as_percent_of_their_mean_size": null}}}, {"quantity": "the rise of the vertical absorption edge with holes, at the undoped lattice, in eV", "methods_and_checks": ["Plane-wave PAW calculations in VASP 6.6.1 (our patched build) of ordered supercells with the undoped lattice, on r²SCAN's structures (with rVV10 in a layered host), with no spin–orbit coupling. Our own script unfolds their bands onto the host's. None of these functionals has the carriers' dynamical screening, which narrows a real doped crystal's gap, and only the hybrid has part of their exchange. The rise of the absorption edge, or of the Fermi level over the valence edge, missed our check: for 10 donors in oxides and GaN, HSE06's was always above the measured one, by a median of 0.24 eV, or 82%, and the meta-GGAs' by 0.23 to 0.29 eV. It had the right order in 39 of the 41 pairs of one lab's samples that differ by over 0.05 eV."], "members": [{"member": "1.56% of the Ga sites (2.7×10²⁰ cm⁻³)", "r²SCAN": 0.311, "TASK": 0.311, "LAK": 0.299}, {"member": "3.12% of the Ga sites (5.5×10²⁰ cm⁻³)", "r²SCAN": 0.497, "TASK": 0.514, "LAK": 0.475}, {"member": "6.25% of the Ga sites (1.1×10²¹ cm⁻³)", "HSE06": 0.725, "r²SCAN": 0.771, "TASK": 0.794, "LAK": 0.734}], "agreement": {"margin": 0.03, "all methods": {"on_each_member's_sign": {"agree": 3, "disagree": 0}, "on_each_pair's_order": {"agree": 3, "disagree": 0}}, "TASK against r²SCAN": {"on_each_member's_sign": {"agree": 3, "disagree": 0}, "on_each_pair's_order": {"agree": 3, "disagree": 0}, "mean_difference": 0.0133, "mean_absolute_difference_as_percent_of_the_mean_size": 2.5, "mean_absolute_difference_in_changes_between_members_as_percent_of_their_mean_size": 5.0}, "LAK against r²SCAN": {"on_each_member's_sign": {"agree": 3, "disagree": 0}, "on_each_pair's_order": {"agree": 3, "disagree": 0}, "mean_difference": -0.0237, "mean_absolute_difference_as_percent_of_the_mean_size": 4.5, "mean_absolute_difference_in_changes_between_members_as_percent_of_their_mean_size": 5.4}}}, {"quantity": "the lattice's mean linear strain over the dopants' density, in Å³", "methods_and_checks": ["r²SCAN in VASP 6.6.1 (our patched build): the stress of an ordered supercell, relaxed at the undoped lattice, over the host's stiffness. Against measured lattices, for 17 dopants in Si, Ge, diamond, GaAs, GaSb and two oxides, the median error in the strain over the dopants' density was 0.25 Å³, or 9%, with every sign right, which passed our check. In those oxides, Nb's in SrTiO₃ was 1% too large, and Sn's in In₂O₃ 37% too small. It has no layered host."], "members": [{"member": "1.56% of the Ga sites (2.7×10²⁰ cm⁻³)", "r²SCAN": -5.26}, {"member": "3.12% of the Ga sites (5.5×10²⁰ cm⁻³)", "r²SCAN": -5.18}, {"member": "6.25% of the Ga sites (1.1×10²¹ cm⁻³)", "r²SCAN": -5.12}]}]}